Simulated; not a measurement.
{"formula": "ZrTi3Sb4", "space_group": "R3", "property": "orbital make-up of the electronic states", "method": {"name": "r²SCAN, with Löwdin's projections of the states", "program": "our DFT code", "known_error": "In our tests on 61 crystals, our DFT code and VASP agreed within 0.05 eV on a centre and 1 point on a share nine times in ten, but another choice of orbitals often changes a share by 10 to 60% of itself, and typically moves a centre by 0.1 eV, or by 0.3 for an early metal's d and 0.7 for a metal's p."}, "notes": ["Our DFT code projects the states on free atoms' orbitals, made orthogonal by Löwdin's method, and our own script averages over energy, so counts and shares are approximate.", "A shell's centre is the mean energy of the middle 80% of its filled states, over all its element's atoms, and its marks are the means around their 10% and 90% points. Its count includes its share of the bonds, so a formally empty shell has one too.", "Energies are from the Fermi level, and states are counted down to −17 eV. A shell may have gaps between its marks, so its centre is a mean and needn't be a level. Weight in a distant band can pull a mark far out, and the centre too.", "Densities of states are of both spins, and are converged to about 5%, except beside narrow peaks and in dips. Those at the Fermi level are averaged over about 0.1 eV, so beside a steep edge they take in its tail.", "The rest of the states lies in shells that aren't named, such as most elements' outer s, or in no orbital, as between the atoms. Most metals' empty p shells aren't projected on, so their neighbours' counts and shares take in part of that weight.", "These states are calculated without spin–orbit coupling, which would split Sb 5p."], "values": {"filled_shells": {"Zr 4d": {"electrons_per_atom": 3.4, "centre_eV": -2.27, "lower_mark_eV": -6.9, "upper_mark_eV": -0.5}, "Ti 3d": {"electrons_per_atom": 3.0, "centre_eV": -1.56, "lower_mark_eV": -4.9, "upper_mark_eV": -0.3}, "Sb 5s": {"electrons_per_atom": 1.6, "centre_eV": -9.91, "lower_mark_eV": -11.6, "upper_mark_eV": -5.7}, "Sb 5p": {"electrons_per_atom": 3.6, "centre_eV": -3.49, "lower_mark_eV": -6.4, "upper_mark_eV": -1.3}}, "states_at_the_fermi_level_per_eV_per_atom": 0.51, "mean_states_per_eV_per_atom_in_ranges_from_the_fermi_level": {"−1.5 to 0 eV": 0.76, "−0.3 to 0 eV": 0.55, "0 to 0.3 eV": 0.49, "0 to 1.5 eV": 0.9}, "shares_at_the_fermi_level_percent": {"Ti 3d": 70, "Zr 4d": 14, "Sb 5p": 10, "Sb 5s": 1, "the rest": 5}, "states_at_the_fermi_level_per_eV_per_atom_of_its_element": {"Zr 4d": 0.56, "Ti 3d": 0.96, "Sb 5s": 0.012, "Sb 5p": 0.11}}, "structure": {"cell": {"a": 7.731, "c": 9.506}, "sites": [["Zr", "3a", 0, 0, 0], ["Ti", "9b", 0.0214, 0.7604, 0.4774], ["Sb", "3a", 0, 0, 0.6955], ["Sb", "9b", 0.1041, 0.3978, 0.9127]], "relaxed_in": "r²SCAN", "starting_structure": "a calculated one from the Open Quantum Materials Database"}, "ground_state": {"method": "r²SCAN", "program": "our DFT code", "energy_above_hull_meV_per_atom": 50, "magnetic_order": "none"}, "notes_on_the_results": {"notes": ["Within 1.5 eV of the Fermi level the density of states, per eV and atom and averaged over about 0.1 eV, is highest (1.33) at +1.20 eV. Within 1.5 eV of the Fermi level it is lowest (0.47) at +0.15 eV."]}, "run_times": {"this_property": ["Our DFT code, r²SCAN single point with density of states (8 atoms, 7×7×7 k-mesh, 12×12×12 k-mesh for the density of states): 37 s on 16 vCPUs (AMD EPYC)."]}}